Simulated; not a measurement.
{"material": "PdS₂ on CdI₂", "family": "stacked monolayers of unlike semiconductors", "design": {"first": "CdI2", "second": "PdS2"}, "what": "The band offsets of one monolayer on another. The barrier for an electron is the second sheet's conduction edge less the first's, and for a hole the first's valence edge less the second's. Where a sheet's two faces are of different elements, the one named last faces the other sheet. A polar sheet's free structure may be given either way up. No sheet's stability was tested. Structures are Cartesian, in Å.", "method": "The programs are VASP 6.6.1 (our patched build r9) and our DFT code, both without spin polarisation. Each free sheet is relaxed in r²SCAN+rVV10 in VASP, within its structure type, after a rough relaxation in PBEsol. Its band edges against the vacuum are from HSE06 in VASP, plus a shift by spin–orbit coupling. Its r²SCAN edges, which are given for comparison, are also VASP's, without the coupling. For CdI₂, the spin–orbit shift is from r²SCAN in VASP. For PdS₂, the spin–orbit shift is from r²SCAN in VASP. A slightly strained common cell gives the spacing, the binding and the dipole that joining makes, which is added to the offsets. The stack is relaxed in r²SCAN+rVV10 in VASP, with no dipole correction, and then in our DFT code, with a dipole correction, to forces of 0.03 eV/Å. Its binding and dipole are from single points in r²SCAN+rVV10 in our DFT code, with a dipole correction and without spin–orbit coupling. The common cell stands for a twisted or incommensurate stack, on which the spacing and binding depend. The sheets' mixing of states and screening of each other are left out, as are excitons, and an alloy is one ordered cell. The check against measurements used only VASP, with spin–orbit shifts from r²SCAN, so the steps in our DFT code are untested against measurement.", "check_against_measurements": {"summary": "No barrier for electrons was scored against a measurement in this family. Five between dichalcogenides of Mo, W or Pt were missed by 0.07 eV on average (Baranowski 2017, Li 2021, Catanzaro 2023, Zhao 2024, Zhang 2025). The one that was found for another sheet, from MoS₂ into BN, is converted from two measurements for holes that disagree (Xing 2020, Huberich 2026), and the calculation is 1.3 eV under their mean. The barrier for holes failed its check, mostly through doubtful measurements that it missed by up to 2.8 eV, as from WSe₂ into SnS₂ (Zribi 2019). It was 0.4 to 0.5 eV too small into BN from three dichalcogenides (Ulstrup 2019, Sushko 2020, Magorrian 2022), and 0.4 too large from MoSe₂ into PbI₂ (Xiao 2020). From WS₂ into GaS it is 0.97 eV, against 0.58 for stoichiometric GaS and 0.92 for a sulphur-poor film (Lu 2021). The least change below is a guess from those misses. No binding energy was checked.", "properties": {"barrier for electrons": {"bar": "unchecked", "least_change_taken_as_resolved": "0.6 eV"}}, "failed": {"barrier for holes": "an error in a change of 1.12 eV, against a bar of 0.35 and 1.07 for predicting no change, mostly through three doubtful measurements among nine"}}, "caution": "Some of these results are doubtful; see the notes after them.", "first": {"name": "CdI2", "formula": "CdI2", "structure_type": "octahedra, like CdI₂", "edges_against_the_facing_vacuum_eV": {"r2SCAN": {"valence": -6.634, "conduction": -3.728}, "HSE06": {"valence": -6.962, "conduction": -3.538}, "HSE06_with_spin_orbit_shift": {"valence": -6.631, "conduction": -3.515}}, "edges_in_this_cell's_zone": ["Γ", "M"], "gap_eV": 3.116, "least_direct_gap_eV": 3.469, "vacuum_rise_from_far_to_facing_side_eV": 0.0, "before_relaxing": {"symbols": ["I", "Cd", "I"], "cell": [[4.0469, 0.0, 0.0], [-2.02345, 3.504718, 0.0], [0.0, 0.0, 17.193598]], "positions": [[0.0, 2.336479, 7.0], [0.0, 0.0, 8.596799], [2.02345, 1.168239, 10.193598]]}, "relaxed": {"symbols": ["I", "Cd", "I"], "cell": [[4.252142, 0.0, 0.0], [-2.126071, 3.682463, 0.0], [0.0, 0.0, 17.452875]], "positions": [[-0.0, 2.454975, 7.0], [-0.0, 0.0, 8.726437], [2.126071, 1.227488, 10.452875]]}}, "second": {"name": "PdS2", "formula": "PdS2", "structure_type": "pentagons, like PdSe₂", "edges_against_the_facing_vacuum_eV": {"r2SCAN": {"valence": -5.717, "conduction": -4.298}, "HSE06": {"valence": -6.219, "conduction": -3.982}, "HSE06_with_spin_orbit_shift": {"valence": -6.212, "conduction": -3.998}}, "edges_in_this_cell's_zone": ["0.41 Å⁻¹ from Γ", "0.81 Å⁻¹ from Γ"], "gap_eV": 2.214, "least_direct_gap_eV": 2.674, "vacuum_rise_from_far_to_facing_side_eV": -0.0, "before_relaxing": {"symbols": ["Pd", "Pd", "S", "S", "S", "S"], "cell": [[5.4168, 0.0, 0.0], [0.0, 5.5388, 0.0], [0.0, 0.0, 15.3176]], "positions": [[0.0, 0.0, 7.6588], [2.7084, 2.7694, 7.6588], [2.112552, -0.636962, 7.0], [-2.112552, 0.636962, 8.3176], [0.595848, 2.132438, 7.0], [-0.595848, -2.132438, 8.3176]]}, "relaxed": {"symbols": ["Pd", "Pd", "S", "S", "S", "S"], "cell": [[5.40475, 0.0, 0.0], [0.0, 5.522563, 0.0], [0.0, 0.0, 15.2937]], "positions": [[0.0, 0.0, 7.64685], [2.702375, 2.761282, 7.64685], [2.150235, 4.914822, 7.0], [3.254515, 0.607741, 8.2937], [0.55214, 2.15354, 7.0], [4.85261, 3.369023, 8.2937]]}}, "alignment": "type I, with both carriers lowest in PdS₂", "barriers_from_first_into_second_eV": {"electron": -0.39, "hole": -0.511}, "stack": {"principal_strains": [[0.0085, -0.0001], [0.0001, -0.0083]], "spacing_A": 3.357, "rigid_binding_meV_per_A2": 12.58, "rise_of_second_sheet_by_the_dipole_eV": 0.093, "before_relaxing": {"symbols": ["I", "Cd", "I", "I", "Cd", "I", "I", "Cd", "I", "I", "Cd", "I", "I", "Cd", "I", "I", "Cd", "I", "I", "Cd", "I", "I", "Cd", "I", "I", "Cd", "I", "I", "Cd", "I", "I", "Cd", "I", "I", "Cd", "I", "I", "Cd", "I", "I", "Cd", "I", "I", "Cd", "I", "Pd", "Pd", "S", "S", "S", "S", "Pd", "Pd", "S", "S", "S", "S", "Pd", "Pd", "S", "S", "S", "S", "Pd", "Pd", "S", "S", "S", "S", "Pd", "Pd", "S", "S", "S", "S", "Pd", "Pd", "S", "S", "S", "S", "Pd", "Pd", "S", "S", "S", "S", "Pd", "Pd", "S", "S", "S", "S"], "cell": [[15.393007, 0.0, 0.0], [-0.460919, 15.386105, 0.0], [0.0, 0.0, 22.283575]], "positions": [[5.436158, 12.650798, 7.0], [3.67461, 14.360365, 8.726437], [3.062176, 11.96697, 10.452875], [9.571688, 11.625057, 7.0], [7.81014, 13.334624, 8.726437], [7.197706, 10.94123, 10.452875], [13.707217, 10.599317, 7.0], [11.94567, 12.308884, 8.726437], [11.333235, 9.91549, 10.452875], [2.44974, 9.573577, 7.0], [0.688193, 11.283144, 8.726437], [0.075758, 8.889749, 10.452875], [6.58527, 8.547836, 7.0], [4.823723, 10.257403, 8.726437], [4.211288, 7.864009, 10.452875], [10.7208, 7.522096, 7.0], [8.959253, 9.231663, 8.726437], [8.346818, 6.838269, 10.452875], [14.85633, 6.496356, 7.0], [13.094783, 8.205923, 8.726437], [12.482348, 5.812528, 10.452875], [3.598852, 5.470615, 7.0], [1.837305, 7.180182, 8.726437], [1.22487, 4.786788, 10.452875], [7.734382, 4.444875, 7.0], [5.972835, 6.154442, 8.726437], [5.3604, 3.761048, 10.452875], [11.869912, 3.419135, 7.0], [10.108365, 5.128702, 8.726437], [9.49593, 2.735307, 10.452875], [0.612435, 2.393394, 7.0], [14.243895, 4.102961, 8.726437], [13.63146, 1.709567, 10.452875], [4.747965, 1.367654, 7.0], [2.986418, 3.077221, 8.726437], [2.373983, 0.683827, 10.452875], [8.883495, 0.341914, 7.0], [7.121947, 2.051481, 8.726437], [6.048593, 15.044191, 10.452875], [12.558105, 14.702278, 7.0], [11.257477, 1.02574, 8.726437], [10.184123, 14.018451, 10.452875], [1.300628, 13.676538, 7.0], [0.0, 0.0, 8.726437], [14.319653, 12.992711, 10.452875], [11.509066, 11.709579, 14.636725], [11.624296, 7.863052, 14.636725], [13.551227, 6.756042, 15.283575], [9.697365, 8.970063, 13.989875], [12.673278, 9.81666, 15.283575], [10.575313, 5.909445, 13.989875], [3.812562, 11.709579, 14.636725], [3.927792, 7.863052, 14.636725], [5.854723, 6.756042, 15.283575], [2.000861, 8.970063, 13.989875], [4.976775, 9.81666, 15.283575], [2.87881, 5.909445, 13.989875], [7.776044, 7.863053, 14.636725], [7.891274, 4.016526, 14.636725], [9.818205, 2.909516, 15.283575], [5.964343, 5.123537, 13.989875], [8.940256, 5.970134, 15.283575], [6.842291, 2.062919, 13.989875], [11.739526, 4.016526, 14.636725], [11.854756, 0.17, 14.636725], [13.320767, 14.449095, 15.283575], [9.927824, 1.27701, 13.989875], [12.903738, 2.123607, 15.283575], [10.344853, 13.602498, 13.989875], [0.07954, 7.863053, 14.636725], [0.19477, 4.016526, 14.636725], [2.121701, 2.909516, 15.283575], [13.660846, 5.123537, 13.989875], [1.243753, 5.970134, 15.283575], [14.538795, 2.062919, 13.989875], [4.043022, 4.016526, 14.636725], [4.158252, 0.17, 14.636725], [5.624263, 14.449095, 15.283575], [2.231321, 1.27701, 13.989875], [5.207234, 2.123607, 15.283575], [2.64835, 13.602498, 13.989875], [8.006504, 0.17, 14.636725], [7.660814, 11.709578, 14.636725], [9.587745, 10.602569, 15.283575], [5.733883, 12.816589, 13.989875], [8.709797, 13.663186, 15.283575], [6.611831, 9.755971, 13.989875], [0.31, 0.17, 14.636725], [-0.035689, 11.709578, 14.636725], [1.891241, 10.602569, 15.283575], [13.430387, 12.816589, 13.989875], [1.013293, 13.663186, 15.283575], [14.308335, 9.755971, 13.989875]]}, "relaxed": {"symbols": ["I", "Cd", "I", "I", "Cd", "I", "I", "Cd", "I", "I", "Cd", "I", "I", "Cd", "I", "I", "Cd", "I", "I", "Cd", "I", "I", "Cd", "I", "I", "Cd", "I", "I", "Cd", "I", "I", "Cd", "I", "I", "Cd", "I", "I", "Cd", "I", "I", "Cd", "I", "I", "Cd", "I", "Pd", "Pd", "S", "S", "S", "S", "Pd", "Pd", "S", "S", "S", "S", "Pd", "Pd", "S", "S", "S", "S", "Pd", "Pd", "S", "S", "S", "S", "Pd", "Pd", "S", "S", "S", "S", "Pd", "Pd", "S", "S", "S", "S", "Pd", "Pd", "S", "S", "S", "S", "Pd", "Pd", "S", "S", "S", "S"], "cell": [[15.393007, 0.0, 0.0], [-0.460919, 15.386105, 0.0], [0.0, 0.0, 22.28876]], "positions": [[5.506706, 12.612238, 7.117747], [3.758312, 14.314052, 8.797334], [3.146559, 11.910369, 10.555314], [9.639845, 11.595506, 7.082728], [7.887239, 13.34548, 8.772941], [7.33112, 10.996475, 10.541298], [13.78535, 10.558522, 7.056736], [12.028318, 12.293769, 8.742679], [11.452131, 9.945882, 10.539561], [2.544816, 9.512081, 7.151491], [0.779047, 11.246062, 8.774854], [0.129715, 8.842237, 10.50775], [6.638063, 8.529692, 7.201837], [4.903158, 10.221253, 8.899942], [4.273973, 7.831052, 10.652112], [10.736322, 7.529474, 7.123666], [9.044699, 9.232824, 8.888096], [8.382941, 6.848898, 10.625723], [14.923734, 6.463939, 7.105294], [13.152433, 8.199433, 8.780595], [12.502422, 5.822272, 10.481135], [3.646956, 5.465128, 7.17392], [1.89723, 7.122206, 8.895465], [1.219431, 4.695147, 10.563614], [7.743755, 4.467558, 7.148765], [6.01748, 6.138822, 8.934027], [5.350241, 3.688009, 10.537153], [11.898661, 3.43643, 7.061533], [10.122023, 5.139003, 8.832314], [9.530159, 2.766855, 10.513561], [0.668252, 2.375027, 7.053142], [14.280537, 4.079526, 8.785926], [13.657892, 1.662338, 10.437592], [4.80977, 1.343141, 7.089886], [3.007431, 3.027922, 8.798239], [2.413135, 0.591574, 10.44948], [8.917929, 0.356967, 7.061429], [7.161518, 2.030252, 8.828312], [6.123542, 15.031184, 10.540893], [12.628693, 14.67122, 7.003086], [11.307993, 1.042507, 8.719429], [10.282871, 14.05753, 10.424245], [1.401757, 13.614634, 7.043244], [0.053511, -0.048311, 8.699238], [14.425175, 12.95985, 10.451951], [11.443084, 11.711085, 14.618229], [11.569125, 7.874863, 14.428211], [13.487019, 6.790295, 15.146099], [9.642127, 9.006468, 13.787059], [12.609089, 9.804144, 15.19014], [10.543307, 5.907355, 13.735862], [3.750943, 11.725112, 14.517983], [3.883765, 7.887085, 14.493966], [5.812097, 6.757265, 15.114336], [1.960277, 9.012841, 13.859571], [4.926656, 9.838554, 15.183376], [2.81757, 5.937114, 13.842594], [7.720158, 7.875327, 14.418561], [7.836088, 4.033192, 14.364994], [9.73726, 2.946802, 15.102929], [5.905789, 5.170115, 13.744739], [8.896819, 5.982853, 15.032528], [6.799113, 2.048911, 13.756859], [11.691147, 4.034253, 14.49007], [11.8086, 0.187418, 14.669493], [13.260267, 14.468517, 15.382254], [9.913961, 1.24942, 13.892769], [12.821491, 2.179876, 15.300107], [10.297077, 13.612125, 14.028485], [0.025337, 7.897319, 14.490336], [0.169752, 4.044496, 14.624894], [2.112506, 2.961756, 15.276499], [13.65463, 5.116155, 13.904287], [1.211641, 6.034516, 15.186328], [14.497865, 2.07315, 14.052774], [4.000351, 4.045825, 14.461528], [4.097369, 0.197157, 14.501592], [5.553502, 14.464537, 15.125884], [2.148552, 1.32061, 13.974631], [5.186903, 2.158158, 15.092207], [2.554097, 13.620132, 13.903858], [7.95359, 0.172803, 14.492519], [7.592911, 11.719099, 14.502804], [9.498142, 10.576737, 15.171599], [5.672023, 12.825853, 13.825573], [8.605005, 13.670775, 15.253991], [6.527045, 9.768327, 13.833656], [0.255188, 0.185881, 14.691955], [-0.09179, 11.735062, 14.595227], [1.83731, 10.611985, 15.2073], [13.364421, 12.865985, 14.034585], [0.980803, 13.675373, 15.289818], [14.239046, 9.799902, 13.871109]]}}, "notes_on_the_results": {"warnings": ["One barrier is too near zero for this method to settle the type of alignment.", "In this cell PdS₂ ripples by 0.3 Å from crest to trough, in r²SCAN+rVV10. The spacing is between the faces' mean heights, and the binding is against the sheets held in that shape."]}, "run_times": ["relaxation in r²SCAN+rVV10, in our DFT code (93 atoms): 124 s on 16 vCPUs (AMD EPYC).", "single point in r²SCAN+rVV10, in our DFT code, 3 runs (45 to 93 atoms): 23 to 61 s each on 16 vCPUs (AMD EPYC)."]}